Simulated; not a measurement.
{"formula": "MgRh6As4", "space_group": "P-6m2", "property": "surface energy and work function", "of": {"face": "(1 0 -1 0)", "terminations": ["Mg, with 2 Rh at 1.22 Å beneath it as cut", "Rh, with 2 As at 0.74 Å beneath it as cut"]}, "method": {"name": "r²SCAN on a slab", "program": "dft", "known_error": "In our r²SCAN tests, work functions were 0.2 eV too low on average and up to 0.7 (37 faces of 16 crystals), and five elements' mean surface energies within 21% of measurement; compounds' are untested."}, "notes": ["The surface stress is rough: in our test on one face of a metal, it went from 0.8 to 1.9 N/m with the mesh and the thickness.", "The cut breaks 15.1 Mg–As (2.97 Å), 15.1 Rh–Rh (2.89 Å), 11.4 Rh–As (2.40 to 2.54 Å) and 7.6 Mg–Rh (3.04 Å) bonds per nm², for the two new faces together.", "The slab's two sides differ, so its energy and stress are their means, and any pair of numbers is in the order of the terminations.", "The slab is bare and stoichiometric. A learned potential (PET-OMat) chose its cut and starting positions, from which r²SCAN relaxed it, with its middle held. A reconstruction may have been missed, and no other thickness was tried."], "values": {"mean_surface_energy_J_per_m2": 1.39, "work_function_eV": [3.93, 4.8], "mean_tensile_surface_stress_averaged_over_directions_N_per_m": 2.4, "outer_atoms_move_out_from_slab_middle_A": [{"Mg": -0.33}, {"Rh": -0.22}]}, "structure": {"cell": {"a": 7.288, "c": 3.626}, "sites": [["Mg", "1a", 0, 0, 0], ["Rh", "3j", 0.5346, 0.4654, 0], ["Rh", "3k", 0.1937, 0.8063, 0.5], ["As", "1c", "1/3", "2/3", 0], ["As", "3k", 0.8134, 0.1866, 0.5]], "relaxed_in": "r²SCAN", "starting_structure": "a measured one from the Crystallography Open Database", "slab": {"atoms": 22, "thickness_A": 12.6, "surface_cell": {"a": 3.63, "b": 7.29, "gamma": 90.0}}}, "ground_state": {"method": "r²SCAN", "program": "dft", "energy_above_hull_meV_per_atom": 24, "magnetic_order": "none"}, "notes_on_the_results": {"notes": ["Another cut of this face gives 1.41 J/m², as the mean of its two sides."]}, "run_times": {"this_property": ["The learned potential PET-OMat, first guess at the structure, which DFT may not use (11 atoms): 8 s on 4 vCPUs (AMD EPYC).", "The learned potential PET-OMat, screening and relaxations of candidate slabs, 4 runs (at most 112 atoms): from 98 s (1 face) to 5.0 min (10 faces) on 16 vCPUs (AMD EPYC), summing to 11 min.", "r²SCAN relaxation in a fixed cell, 6 runs (cell with vacuum): from 38 s (22 atoms, 50 k-points, 5 steps) to 9.7 min (88 atoms, 15 k-points, 9 steps) on 16 vCPUs (AMD EPYC), summing to 15 min.", "r²SCAN single point, 8 runs: from 37 s (22 atoms, 120 k-points, cell with vacuum) to 6.1 min (88 atoms, 35 k-points, cell with vacuum) on 16 vCPUs (AMD EPYC), summing to 14 min.", "r²SCAN single point, 3 runs (11 atoms): from 1.8 min (1,350 k-points) to 2.1 min (1,344 k-points) on 4 vCPUs (AMD EPYC), summing to 5.8 min.", "Together these used 11 vCPU-hours.", "These runs were for 6 cuts of its faces together."]}}